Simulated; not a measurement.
{"formula": "V3S4", "space_group": "P6_3/m", "property": "magnetic ground state among collinear orders", "method": {"name": "r²SCAN", "program": "dft", "known_error": "On metals of V to Ni other than oxides and halides in our tests, it told rightly whether a magnet has a net moment or is an antiferromagnet in 82 of 96, made strong magnets' net moments 14% too large on average, and gave moments to 13 of 22 that have no magnetic order. Its competing phases and elements may have used one too. Put on one zero, their energies agreed within 0.13 meV per atom in nine of ten, but about one magnetic run in fifty ended in another state."}, "notes": ["The moments are spins alone, and a site's is that within a sphere whose radius is about 0.4 of its atom's shortest bond.", "A label such as S2 counts that element's sites, in the structure's order.", "A real form can lie above another if it is made at high pressure or temperature. DFT can also misrank two forms, as r²SCAN puts rutile above anatase, and hcp Co above bcc.", "r²SCAN can give a metal moments that are too large, or that the real one lacks, and can choose the wrong order.", "r²SCAN's large moments on V made several metals' volumes over 5% too large in our tests."], "caution": "Some of these results are doubtful; see the notes after them.", "values": {"magnetic_order": "antiferromagnetic", "kind_of_order_is_decided_in_this_method": true, "net_moment_μB_per_formula_unit": 0.0, "site_moments_μB": {"V": [1.71, -1.71, 1.66, -1.66, 1.58, -1.58], "S2": [0.03, -0.03]}, "list_of_orders_from_another_structure_or_filling": [{"order": "the ground state's order (spins opposed in 7/12 of the V–V pairs at 3.10 Å, 1/3 at 4.63 Å, half at 6.56 Å and 2/3 at 6.60 Å)", "energy_meV_per_magnetic_atom": -206}, {"order": "spins opposed in 7/12 of the V–V pairs at 3.10 Å, 1/3 at 4.63 Å, half at 6.56 Å and none at 6.60 Å", "energy_meV_per_magnetic_atom": -201}, {"order": "spins opposed in 5/6 of the V–V pairs at 3.10 Å, 2/3 at 4.63 Å, 1/3 at 6.56 Å and 2/3 at 6.60 Å", "energy_meV_per_magnetic_atom": -156}, {"order": "spins opposed in 1/4 of the V–V pairs at 3.10 Å, all at 4.63 Å, half at 6.56 Å and none at 6.60 Å", "energy_meV_per_magnetic_atom": -146}, {"order": "parallel spins", "energy_meV_per_magnetic_atom": 0}]}, "structure": {"cell": {"a": 9.297, "c": 3.442}, "sites": [["V", "6h", 0.4857, 0.1306, 0.25], ["S", "2c", "1/3", "2/3", 0.25], ["S", "6h", 0.3551, 0.3091, 0.25]], "relaxed_in": "r²SCAN", "starting_structure": "a measured one from the Crystallography Open Database"}, "ground_state": {"method": "r²SCAN", "program": "dft", "energy_above_hull_meV_per_atom": 47}, "notes_on_the_results": {"notes": ["By their coarse meshes of k-points, the list's energies can be several meV off.", "The runs in the list of orders had another structure, spin state or filling of the orbitals than the ground state, so their energies don't measure the coupling of its spins.", "Its volume ends 8% larger than in the measured structure from which it began, which is beyond the usual error.", "The crystal lies 47 meV per atom above another structure of this formula, a measured one (COD 1537894) in space group C2/m.", "Spins are opposed in 7/12 of the V–V pairs at 3.10 Å and in all at 3.44 Å.", "This is the lowest state found from 22 collinear starts. The list's distances and energies, per V, are from rougher runs with fewer k-points, on one structure close to the final one. With the two compared states relaxed and with the full k-points, this state lies 119 meV per V below parallel spins. The list leaves out further states, from −104 up.", "By our own fit to the orders' energies, the V–V pairs at 3.10 Å favour opposed spins, yet this order has 5/12 of them parallel. So a non-collinear order, which this search leaves out, is likely to be lower on the undistorted crystal, although this order's distortion can make up for that.", "Parallel spins gain 100 meV per V when they are relaxed from the opposed order's symmetrised structure and larger moments. That shifts atoms by up to 0.20 Å, and the gain includes any tilts or other moves that come with it. The comparison of the orders is with that state.", "In its magnetic order, a distortion strains the crystal by up to 0.8% and shifts atoms by up to 0.04 Å, which is averaged out in the structure that is given. Before that averaging, 1/3 of V has 6 S at 2.36 to 2.49 Å, 1/3 has 6 S at 2.35 to 2.51 Å and 1/3 has 6 S at 2.36 to 2.50 Å.", "The ground state's bands, in r²SCAN, touch or overlap only slightly, and that functional can close a real gap."]}}